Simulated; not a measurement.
{"formula": "YMg2Cu9", "space_group": "P6_3/mmc", "property": "optical response and colour of a metal", "method": {"name": "r²SCAN", "program": "dft", "known_error": "In our tests on 21 metals, its reflectance near 633 nm missed the measured one by 4 percentage points in the median, but by 19 to 28 in copper, TiN and AuAl₂, and in an earlier test by 38 in VN."}, "notes": ["The spectrum is that of independent particles, without local fields or spin–orbit coupling. The free electrons' damping isn't calculated, but taken as 0.1 eV. The transitions between bands are smeared by 0.1 eV, and their lifetimes, which would smooth peaks and dips, are left out.", "A reflectance is a flat surface's at normal incidence, and the colour is that of its mirror reflection in daylight. They and ε are means over polarisations. The film is free-standing and has that mean ε, and the sunlight is AM1.5G. The sphere is far smaller than the wavelength, and a value for a range is a mean over photon energy.", "r²SCAN puts the filled d bands of Cu too high, so any transitions from them begin too low, in a true metal by some tenths of an eV.", "The lowest plasmon is taken as the first energy at which ε₁ rises through zero with an ε₂ under 2, or under 5 if that zero is sharp. The strongest peak of energy loss can lie far higher. Over 8 eV ε₁ often grazes zero, so the plasmon can be many eV wide, and another zero could have counted. Its energy hasn't been tested against measurement."], "values": {"unscreened_plasma_energy_of_free_electrons_eV": 4.66, "least_unscreened_plasma_energy_over_polarisations_eV": 3.72, "polarisation_of_plasmon_and_onset": "along c", "lowest_plasmon_eV": 9.82, "interband_onset_eV": null, "reflectance_percent": {"450 nm": 61, "550 nm": 65, "633 nm": 76, "650 nm": 78}, "permittivity_at_633_nm": {"ε1": -13, "ε2": 8.5}, "interband_ε2": {"0.5 eV": 154, "0.75 eV": 76, "1 eV": 39, "1.25 eV": 21, "1.5 eV": 12, "2 eV": 8.2, "3 eV": 8.1, "5 eV": 5.7}, "plasmonic_quality_−ε1/ε2_at_633_nm": 1.5, "colour_CIELAB": {"L*": 85, "a*": 6, "b*": 5, "C*": 8}, "sunlight_absorbed_by_an_opaque_piece_percent": 22, "daylight_through_a_10_nm_film_percent": 38, "width_of_hyperbolic_range_eV": 0.0, "absorption_of_a_small_sphere_in_water_um2_per_um3": {"400 to 700 nm": 23, "700 to 1350 nm": 2.1}, "mean_interband_ε2_from_800_to_2500_nm": 51}, "structure": {"cell": {"a": 4.965, "c": 16.014}, "sites": [["Y", "2c", "1/3", "2/3", 0.25], ["Mg", "4f", "1/3", "2/3", 0.0324], ["Cu", "2a", 0, 0, 0], ["Cu", "2b", 0, 0, 0.25], ["Cu", "2d", "1/3", "2/3", 0.75], ["Cu", "12k", 0.1678, 0.3356, 0.6234]], "relaxed_in": "r²SCAN", "starting_structure": "a calculated one from the Materials Project"}, "ground_state": {"method": "r²SCAN", "program": "dft", "energy_above_hull_meV_per_atom": 0, "magnetic_order": "none"}, "notes_on_the_results": {"notes": ["The DFT code found the electrons' ground state again for the spectrum, with its own PAW datasets, at the structure that an earlier build had relaxed. The spectrum's ε₁ includes, at each photon energy, the part from the empty bands above those that are summed, and from the atoms' cores where their datasets allow that.", "The free electrons' plasma energy is 4.66 eV (3.7 across c and 6.1 along c). The plasmon is given for light polarised along c, where the crystal conducts best. With the transitions between bands, the lowest plasmon lies at 9.82 eV, where that polarisation's ε₁ rises through zero and ε₂, with the free electrons' part, is 1.7.", "Up to 8 eV, the mean ε₂ of the transitions between bands has a local peak of 6.3 at 4.8 eV. For light polarised along c, the ε₂ of the transitions between bands is already over 1 at 0.3 eV, the lowest energy that is looked at, so no onset is given. A clear window, in which it stays under 1 just above the plasmon, is looked for only where the plasmon lies under 5 eV.", "At 633 nm, depending on the polarisation, it reflects 73% across c and 81% along c, a contrast of 8 points.", "The absorption of a small sphere of it in water has no strong, clear peak between 0.5 and 5 eV, but rises to 92 μm² per μm³ by 5 eV. The sphere's plasmon needs ε₁ near −3.5 and a small ε₂.", "ε₁ only grazes zero at the plasmon of 9.82 eV, so a small change in ε₁ would remove that crossing. At energies just above the plasmon it stays under 0.01, and it turns negative again at 9.89 eV. Its widest positive stretch after that is from 11.56 eV to the spectrum's end, at 22.05 eV."]}, "run_times": {"this_property": ["r²SCAN single point with independent-particle optics (24 atoms, 243 k-points, 117 empty bands, k·p interpolation between the k-points): 5.2 min on 16 vCPUs (Intel Xeon)."]}}